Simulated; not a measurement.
{"formula": "CaFe2O4", "space_group": "Pmmn", "property": "Bader charges", "method": {"name": "r²SCAN+U (U = 2.5 eV on Fe), with Bader's analysis of the density", "program": "our DFT code", "known_error": "In our tests on over 100 crystals, our DFT code's and VASP's mean charges of an element differed by 0.01 e in the median, and by about 0.3 e at most, in perchlorates, where our DFT code's match a calculation with all the electrons."}, "notes": ["A Bader charge is not an oxidation state: in a salt it's usually smaller, and in an alloy it also counts how the atoms share the space.", "Our own script averages the atoms' charges, and gives any maximum of the density on a bond between two like atoms of a non-metal or metalloid to those atoms.", "The remaining notes are on the crystal's structure and ground state.", "In our tests on oxides, the gap in r²SCAN with a U missed measured ones by 0.5 eV on average, and was about as often too wide as too narrow.", "r²SCAN+U can choose the wrong magnetic order, or give one to a crystal that really has none."], "caution": "The crystal's structure or ground state is in some doubt; see the notes after the results.", "values": {"mean_charges_e": {"Ca": 1.61, "Fe": 1.88, "O": -1.34}, "mean_basin_volumes_Å3": {"Ca": 12.7, "Fe": 7.6, "O": 14.4}}, "structure": {"origin_choice": 2, "cell": {"a": 5.954, "b": 11.119, "c": 5.171}, "sites": [["Ca", "2a", 0.25, 0.25, 0.1423], ["Ca", "2b", 0.25, 0.75, 0.4688], ["Fe", "4c", 0, 0, 0], ["Fe", "4e", 0.25, 0.016, 0.5032], ["O", "4e", 0.25, 0.0984, 0.8409], ["O", "4e", 0.25, 0.5899, 0.1822], ["O", "8g", 0.0025, 0.6044, 0.6661]], "relaxed_in": "r²SCAN+U (U = 2.5 eV on Fe)", "starting_structure": "a calculated one from the Alexandria database"}, "ground_state": {"method": "r²SCAN+U", "program": "our DFT code", "energy_above_hull_meV_per_atom": 46, "magnetic_order": "antiferromagnetic"}, "notes_on_the_results": {"notes": ["The remaining notes are on the crystal's structure and ground state.", "The crystal lies 46 meV per atom above another structure of this formula, one from the Materials Project in space group Pnma."]}, "run_times": {"this_property": ["Our DFT code, r²SCAN+U single point with Bader charges (28 atoms, 120 k-points, spin-polarised): 1.8 min on 16 vCPUs (Intel Xeon)."]}}